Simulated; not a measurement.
{"formula": "La6Bi2As3Te", "space_group": "C2/m", "property": "electric field gradients and quadrupole couplings", "method": {"name": "r²SCAN+rVV10", "program": "dft", "known_error": "In our tests on 74 crystals, 83 quadrupole couplings of various elements lay typically 10% from the measured ones, and within 25% four times in five, though small ones can be far off."}, "notes": ["The gradients are for atoms at rest. Vzz is the tensor's principal value of largest size. A coupling is the size of eQVzz/h, for the isotope's tabulated quadrupole moment Q (Stone, IAEA, INDC(NDS)-0833, 2021, and for Bi arXiv:2503.19488). A site's number counts its element's sites in the structure's order. The gradients are calculated with harder PAW data than usual, which can change the gradients at elements other than Bi by about a tenth.", "Spin–orbit coupling is left out, which can move the gradients at and beside Bi and Te. In our tests it moved some heavy elements' by next to nothing, and Bi's in Bi₂Se₃ by over half."], "caution": "Some of these results are doubtful; see the notes after them.", "structure": {"cell": {"a": 19.683, "b": 4.483, "c": 9.046, "beta": 103.98}, "sites": [["La", "4i", 0.1627, 0, 0.0937], ["La", "4i", 0.1718, 0, 0.5728], ["La", "4i", 0.4954, 0, 0.7638], ["Bi", "4i", 0.3343, 0, 0.1685], ["As", "2a", 0, 0, 0], ["As", "4i", 0.3342, 0, 0.666], ["Te", "2c", 0, 0, 0.5]], "relaxed_in": "r²SCAN+rVV10", "starting_structure": "a calculated one from the Alexandria database"}, "values": {"sites": {"La1": {"Vzz_1e21_V_per_m2": 0.44, "asymmetry": 0.29, "isotope": "139La", "quadrupole_coupling_size_MHz": 2.19, "highest_NQR_line_MHz": 0.466}, "La2": {"Vzz_1e21_V_per_m2": 3.39, "asymmetry": 0.17, "isotope": "139La", "quadrupole_coupling_size_MHz": 16.9, "highest_NQR_line_MHz": 3.61}, "La3": {"Vzz_1e21_V_per_m2": -3.65, "asymmetry": 0.14, "isotope": "139La", "quadrupole_coupling_size_MHz": 18.2, "highest_NQR_line_MHz": 3.89}, "Bi": {"Vzz_1e21_V_per_m2": 1.81, "asymmetry": 0.07, "Vzz_axis": "at 31° to its shortest bond (to La)", "isotope": "209Bi", "quadrupole_coupling_size_MHz": 18.5, "highest_NQR_line_MHz": 3.08}, "As1": {"Vzz_1e21_V_per_m2": 0.65, "asymmetry": 0.6, "isotope": "75As", "quadrupole_coupling_size_MHz": 4.88, "highest_NQR_line_MHz": 2.58}, "As2": {"Vzz_1e21_V_per_m2": 0.37, "asymmetry": 0.54, "isotope": "75As", "quadrupole_coupling_size_MHz": 2.81, "highest_NQR_line_MHz": 1.47}, "Te": {"Vzz_1e21_V_per_m2": -2.62, "asymmetry": 0.63}}}, "ground_state": {"method": "r²SCAN+rVV10", "program": "dft", "energy_above_hull_meV_per_atom": 12, "magnetic_order": "none"}, "notes_on_the_results": {"notes": ["At Bi, a coarser mesh of k-points changes the gradient by 8%.", "By Löwdin's projections, Bi's p orbital along the axis of Vzz holds 1.28 electrons, and the two across it 1.28 each on average. These counts move charge from anions to cations, so they compare only between sites with like neighbours, and to about 0.03 electron. In our tests an imbalance of under 0.2 electron followed the gradient poorly.", "At La1, La2, La3, As1, As2 and Te, a coarser mesh of k-points may change the gradient by up to a quarter, or by 0.04 × 10²¹ V/m² where it is small."]}, "run_times": {"this_property": ["r²SCAN+rVV10 single point with electric field gradients, 2 runs (12 atoms, 800 eV cutoff): 58 s (270 k-points) and 61 s (525 k-points) on 16 vCPUs (AMD EPYC).", "r²SCAN+rVV10 single point (12 atoms, 270 k-points): 34 s on 16 vCPUs (AMD EPYC).", "Together these used 41 vCPU-minutes."]}}